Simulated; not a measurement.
{"formula": "Sr2AlSiP", "space_group": "P2_1/m", "property": "band gap", "method": {"name": "HSE06, without phonons or spin–orbit coupling, but for the values that name the coupling", "program": "dft", "known_error": "In our tests on 27 semiconductors to which it gave under 1 eV, HSE06 missed the measured gap by 0.2 eV on average."}, "notes": ["HSE06's band edges were sought on its k-mesh, at points where the ground state's bands lie at or near their edges, and where its own levels pointed to a narrower gap. So a place that symmetry doesn't fix is usually taken from those bands, and is only rough.", "Coordinates of k are in the reciprocal axes of the conventional cell."], "values": {"band_gap_eV": 0.73, "gap_type": "indirect", "valence_top_at": "Γ", "conduction_bottom_at": "near k = (0.32, 0.46, −0.23)", "least_direct_gap_eV": 1.19, "least_direct_gap_at": "Γ", "band_gap_with_spin_orbit_eV": 0.72}, "structure": {"cell": {"a": 7.519, "b": 4.224, "c": 9.289, "beta": 107.19}, "sites": [["Sr", "2e", 0.1755, 0.25, 0.401], ["Sr", "2e", 0.2292, 0.25, 0.9617], ["Al", "2e", 0.507, 0.25, 0.7311], ["Si", "2e", 0.6772, 0.25, 0.3025], ["P", "2e", 0.8231, 0.25, 0.8237]], "relaxed_in": "r²SCAN+rVV10", "starting_structure": "a calculated one from the Alexandria database"}, "ground_state": {"method": "r²SCAN+rVV10", "program": "dft", "energy_above_hull_meV_per_atom": 78, "band_gap_eV": 0.42, "magnetic_order": "none"}, "notes_on_the_results": {"notes": ["The gap with spin–orbit coupling is HSE06's, less the 0.01 eV that the coupling takes from the gap in r²SCAN on this structure."]}, "run_times": {"this_property": ["HSE06 single point with band energies (10 atoms, 48 k-points, bands at 7 k-points): 17 s on 16 vCPUs (AMD EPYC).", "r²SCAN single point, 2 runs (10 atoms): 7 s (36 k-points) and 14 s (144 k-points) on 4 vCPUs (AMD EPYC).", "r²SCAN single point with band energies (10 atoms, 84 k-points, bands at 142 k-points): 9 s on 16 vCPUs (AMD EPYC).", "r²SCAN single point with band energies, 3 runs (10 atoms, 84 k-points): from 13 s (bands at 15 k-points) to 14 s (bands at 30 k-points) on 4 vCPUs (AMD EPYC), summing to 41 s.", "r²SCAN+SOC single point with band energies (10 atoms, 48 k-points, with a search for the band edges over many further k-points): 10 s on 16 vCPUs (AMD EPYC).", "Together these used 14 vCPU-minutes.", "Of these, the runs added for a study of the band edges with spin–orbit coupling (methods run: r²SCAN, r²SCAN+SOC) used 9.2 vCPU-minutes.", "A calculation may also rest on runs that weren't added for it."]}}